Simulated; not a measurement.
{"formula": "CoICl", "space_group": "Pna2_1", "property": "magnetic ground state among collinear orders", "method": {"name": "r²SCAN+U+rVV10 (U = 2.3 eV on Co)", "program": "dft", "known_error": "On oxides and halides with a U in our tests, it told rightly whether a magnet has a net moment or is an antiferromagnet in 158 of 184, missed measured ordered moments by 0.3 μB on average, and gave an order to 10 of 11 that really have none. Its competing phases and elements may have used any of our builds. Put on one zero, their energies agreed within 0.13 meV per atom in nine of ten, but about one magnetic run in fifty ended in another state."}, "notes": ["The moments are spins alone, and a site's is that within a sphere whose radius is about 0.4 of its atom's shortest bond.", "The values with spin–orbit coupling rest on a further run, with no atom moved and the spins started along c. All the others leave it out.", "In our tests on five chlorides and bromides, the gap in r²SCAN with a U was up to 1.5 eV too narrow."], "caution": "Some of these results are doubtful; see the notes after them.", "structure": {"cell": {"a": 6.678, "b": 8.245, "c": 6.686}, "sites": [["Co", "4a", 0.0885, 0.1387, 0], ["I", "4a", 0.0935, 0.1254, 0.3902], ["Cl", "4a", 0.0874, 0.641, 0.3886]], "relaxed_in": "r²SCAN+U+rVV10 (U = 2.3 eV on Co)", "starting_structure": "a calculated one, made by putting other elements into a structure from the Materials Project or the Crystallography Open Database and relaxing it with the learned potential PET-OMat"}, "values": {"magnetic_order": "antiferromagnetic", "kind_of_order_is_decided_in_this_method": true, "net_moment_μB_per_formula_unit": 0.0, "site_moments_μB": {"Co": [2.54, -2.54]}, "with_spin_orbit": {"sizes_of_spin_moments_μB": {"Co": 2.54}}, "without_it_on_the_same_k_points": {"sizes_of_spin_moments_μB": {"Co": 2.54}}, "list_of_orders": [{"order": "the ground state's order (spins opposed in all of the Co–Co pairs at 3.82 Å, all at 4.22 Å and all at 7.24 Å)", "energy_meV_per_magnetic_atom": -26}, {"order": "spins opposed in all of the Co–Co pairs at 3.82 Å, half at 4.22 Å and all at 7.24 Å", "energy_meV_per_magnetic_atom": -20}, {"order": "spins opposed in all of the Co–Co pairs at 3.82 Å, half at 4.22 Å and none at 7.24 Å", "energy_meV_per_magnetic_atom": -20}, {"order": "spins opposed in half of the Co–Co pairs at 3.82 Å, all at 4.22 Å and half at 7.24 Å", "energy_meV_per_magnetic_atom": -18.6}, {"order": "parallel spins", "energy_meV_per_magnetic_atom": 0}]}, "ground_state": {"method": "r²SCAN+U+rVV10", "program": "dft", "energy_above_hull_meV_per_atom": 59}, "notes_on_the_results": {"notes": ["By their coarse meshes of k-points, the list's energies can be several meV off.", "Spins are opposed in all of the Co–Co pairs at 3.81 Å and in all at 4.22 Å. The spins form alternating (010) layers, 1.8 to 2.3 Å apart.", "This is the lowest state found from 20 collinear starts. The list's distances and energies, per Co, are from rougher runs with fewer k-points, on the structure relaxed from parallel spins. With the two compared states relaxed and with the full k-points, this state lies 26 meV per Co below parallel spins. The list leaves out further states, from −14.4 up.", "The electrons with a U may settle in several states, and this is the lowest that a search found in this cell."]}}